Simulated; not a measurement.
{"formula": "La2RhCu2", "space_group": "C2/m", "property": "orbital make-up of the electronic states", "method": {"name": "r²SCAN, with Löwdin's projections of the states", "program": "our DFT code", "known_error": "In our tests on 61 crystals, our DFT code and VASP agreed within 0.05 eV on a centre and 1 point on a share nine times in ten, but another choice of orbitals often changes a share by 10 to 60% of itself, and typically moves a centre by 0.1 eV, or by 0.3 for an early metal's d and 0.7 for a metal's p."}, "notes": ["Our DFT code projects the states on free atoms' orbitals, made orthogonal by Löwdin's method, and our own script averages over energy, so counts and shares are approximate.", "A shell's centre is the mean energy of the middle 80% of its filled states, over all its element's atoms, and its marks are the means around their 10% and 90% points. Its count includes its share of the bonds, so a formally empty shell has one too.", "Energies are from the Fermi level, and states are counted down to −12 eV, or −17 for La 5d. A shell may have gaps between its marks, so its centre is a mean and needn't be a level. Weight in a distant band can pull a mark far out, and the centre too.", "Densities of states are of both spins, and are converged to about 5%, except beside narrow peaks and in dips. Those at the Fermi level are averaged over about 0.1 eV, so beside a steep edge they take in its tail.", "The rest of the states lies in shells that aren't named, such as most elements' outer s, or in no orbital, as between the atoms. Most metals' empty p shells aren't projected on, so their neighbours' counts and shares take in part of that weight.", "The d shell of La is wide enough to take in part of the neighbours' states, so its weight in the filled states and at the Fermi level can be too high.", "The f shell of La is empty in the free atom, so its count is mixed in from other states, and its weight in the filled states and at the Fermi level depends much on the projection."], "values": {"filled_shells": {"La 5d": {"electrons_per_atom": 2.2, "centre_eV": -2.13, "lower_mark_eV": -4.2, "upper_mark_eV": -0.2}, "La 4f": {"electrons_per_atom": 0.2, "centre_eV": -1.91, "lower_mark_eV": -3.6, "upper_mark_eV": -0.2}, "Rh 4d": {"electrons_per_atom": 8.4, "centre_eV": -2.34, "lower_mark_eV": -3.8, "upper_mark_eV": -1.2}, "Cu 3d": {"electrons_per_atom": 9.7, "centre_eV": -3.04, "lower_mark_eV": -3.7, "upper_mark_eV": -2.0}}, "states_at_the_fermi_level_per_eV_per_atom": 0.67, "mean_states_per_eV_per_atom_in_ranges_from_the_fermi_level": {"−1.5 to 0 eV": 0.64, "−0.3 to 0 eV": 0.74, "0 to 0.3 eV": 0.57, "0 to 1.5 eV": 0.84}, "shares_at_the_fermi_level_percent": {"La 5d": 56, "Rh 4d": 9, "Cu 3d": 6, "La 4f": 4, "the rest": 24}, "states_at_the_fermi_level_per_eV_per_atom_of_its_element": {"La 5d": 0.94, "La 4f": 0.073, "Rh 4d": 0.3, "Cu 3d": 0.098}}, "structure": {"cell": {"a": 10.76, "b": 4.06, "c": 11.637, "beta": 116.83}, "sites": [["La", "4i", 0.0624, 0, 0.3609], ["La", "4i", 0.2037, 0, 0.1193], ["Rh", "4i", 0.2736, 0, 0.6925], ["Cu", "4i", 0.3791, 0, 0.4199], ["Cu", "4i", 0.4872, 0, 0.106]], "relaxed_in": "r²SCAN", "starting_structure": "a calculated one from the Alexandria database"}, "ground_state": {"method": "r²SCAN", "program": "our DFT code", "energy_above_hull_meV_per_atom": 53, "magnetic_order": "none"}, "notes_on_the_results": {"notes": ["Within 1.5 eV of the Fermi level the density of states, per eV and atom and averaged over about 0.1 eV, is highest (1.24) at +1.30 eV. Within 1.5 eV of the Fermi level it is lowest (0.37) at −0.60 eV."]}, "run_times": {"this_property": ["Our DFT code, r²SCAN single point with density of states (10 atoms, 10×10×10 k-mesh, 18×18×18 k-mesh for the density of states): 17 min on 16 vCPUs (AMD EPYC)."]}}